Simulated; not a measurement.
{"formula": "TiAu4", "space_group": "I4/m", "property": "pair of antisites", "of": {"defect": "Au and Ti on each other's sites", "charge": 0}, "method": {"name": "r²SCAN supercell, relaxed in a fixed cell", "program": "dft", "known_error": "It wasn't checked against measurement; in seven tests a larger cell changed it by up to 0.34 eV, and may change it by more where the two atoms aren't neighbours or leave their sites."}, "notes": ["Those differ slightly, which adds to the error of any difference between the runs, and can by itself fail a check.", "The values leave out spin–orbit coupling."], "caution": "The crystal's structure or ground state is in some doubt; see the notes after the results.", "structure": {"cell": {"a": 6.51, "c": 4.008}, "sites": [["Ti", "2a", 0, 0, 0], ["Au", "8h", 0.206, 0.3947, 0]], "relaxed_in": "r²SCAN", "starting_structure": "a calculated one from the Materials Project"}, "values": {"energy_to_exchange_two_nearby_atoms_eV": null}, "ground_state": {"method": "r²SCAN", "program": "dft", "energy_above_hull_meV_per_atom": 0, "magnetic_order": "antiferromagnetic"}, "notes_on_the_results": {"notes": ["Its energy isn't settled. It changes the moments of atoms over 5.0 Å away by up to 0.5 μB, so the supercell has left the crystal's magnetic state. In a supercell of 60 atoms that repeats every 10.0 Å, the calculation gave 0.92 eV for the exchange of Au–Ti (2.90 Å). The cell's net moment changed by 2.62 μB. A lone swap's energy in this crystal may be very different, so nothing here counts as a value. A learned potential (PET-OMat) gave DFT its first guess.", "The remaining notes are on the crystal's structure and ground state.", "Learned potentials relaxed some other structures of this formula and put them higher, and DFT didn't calculate them, so one may still be lower.", "Only some starts reach its moments, and DFT often gives such a metal moments that the real one lacks, so this one's may not be real."]}, "run_times": {"this_property": ["The learned potential PET-OMat, relaxations of a supercell with an antisite pair (60 atoms, 2 defect positions): 33 s on 16 vCPUs (AMD EPYC).", "r²SCAN relaxation in a fixed cell, with its SCF unconverged (60 atoms, 16 k-points, spin-polarised): 43 min on 16 vCPUs (AMD EPYC).", "r²SCAN relaxation in a fixed cell (60 atoms, 16 k-points, spin-polarised, 4 steps): 2.9 h on 32 vCPUs (Intel Xeon).", "r²SCAN single point, with its SCF unconverged, 2 runs (60 atoms, 16 k-points, spin-polarised): 41 to 43 min each on 16 vCPUs (AMD EPYC).", "r²SCAN single point, 2 runs (60 atoms, 16 k-points, spin-polarised): 78 to 81 min each on 32 vCPUs (Intel Xeon).", "r²SCAN single point (60 atoms, 16 k-points, spin-polarised): 17 min on 16 vCPUs (AMD EPYC).", "r²SCAN relaxation in a fixed cell, 3 runs (60 atoms, 16 k-points, spin-polarised, 4 steps): 3.6 to 6.0 min each on 16 vCPUs (AMD EPYC), summing to 15 min.", "r²SCAN single point (10 atoms, 96 k-points, spin-polarised): 24 s on 4 vCPUs (AMD EPYC).", "r²SCAN single point (10 atoms, 864 k-points, spin-polarised): 40 s on 16 vCPUs (AMD EPYC).", "r²SCAN single point, 2 runs (60 atoms, 144 k-points, spin-polarised): 16 to 19 min each on 32 vCPUs (AMD EPYC).", "Together these used 239 vCPU-hours.", "Its runs, timed or not, include those on the perfect crystal."]}}